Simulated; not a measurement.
{"formula": "Mg2In2Se4S", "space_group": "P-3m1", "property": "large polarons", "method": {"name": "r²SCAN+rVV10, by Fröhlich's model and Feynman's solution of it, from the band masses, the Born charges and the vibrations at Γ, with the response to a field in r²SCAN", "program": "dft", "known_error": "In our tests on six simple semiconductors and halides, the electrons' coupling lay within 20% of the value that follows from measurements in five (listed by Devreese, arXiv:cond-mat/0004497) and was half of it in CuCl (whose measured phonon we took from memory), and holes, edges of d or f bands and compounds of Pb, Bi or Po weren't tested."}, "notes": ["Spin–orbit coupling is left out. Where an edge is made of the levels of In or Se, other than s levels, it can change that carrier's mass severalfold, and the other values change with the mass.", "Masses are in electron masses, at the polar phonons' energy from each band edge, and α is the Fröhlich coupling. The model leaves out short-range forces, which can trap a carrier whatever its α.", "The remaining notes are on the crystal's structure and ground state.", "The gap in r²SCAN+rVV10 is typically 20 to 30% too narrow, by our tests."], "caution": "Some of these results are doubtful; see the notes after them.", "values": {"electron_frohlich_coupling": 0.748, "electron_polaron_binding_meV": 22, "electron_polaron_mass_m_e": 0.18, "hole_frohlich_coupling": null, "hole_polaron_binding_meV": null, "hole_polaron_mass_m_e": null, "mean_longitudinal_polar_phonon_meV": 29}, "structure": {"cell": {"a": 3.977, "c": 16.321}, "sites": [["Mg", "2d", "1/3", "2/3", 0.0901], ["In", "2d", "1/3", "2/3", 0.6745], ["Se", "2d", "1/3", "2/3", 0.403], ["Se", "2d", "1/3", "2/3", 0.8271], ["S", "1a", 0, 0, 0]], "relaxed_in": "r²SCAN+rVV10", "starting_structure": "a calculated one, made by putting other elements into a structure from the Materials Project or the Crystallography Open Database and relaxing it with the learned potential PET-OMat"}, "ground_state": {"method": "r²SCAN+rVV10", "program": "dft", "energy_above_hull_meV_per_atom": 38, "magnetic_order": "none"}, "notes_on_the_results": {"notes": ["ε∞ is 6.04 and ε₀ is 12.7, and 1/ε∞ − 1/ε₀, as a mean over directions, is 0.0852. The longitudinal polar modes that screen most lie between 14 and 39 meV.", "Electrons, at Γ: the conductivity mass is 0.16, and α uses ⟨√m⟩² = 0.16. Summed over the polar modes, α is 0.75, and with a mean phonon of 29 meV the length √(ħ/2mω) is 28.6 Å. The polaron is bound by 22.0 meV, and its mass is 0.18.", "Holes, at Γ: the conductivity mass is 1.1, and α uses ⟨√m⟩² = 2.3, over 2 bands. Summed over the polar modes, α is 2.60, and with a mean phonon of 30 meV the length √(ħ/2mω) is 7.5 Å. The polaron is bound by 80.0 meV, and its mass is 1.6. With the band's anisotropy, the coupling is taken to add to the polaron's mass as α = 1.72 would in a round band. The bands' mixing, which is left out, would make the polaron heavier. By direction and band, the masses run from about 0.22 to 88 or more, so one mass stands for them only roughly. None of these numbers for the holes counts as a value, since in some directions their band turns back short of the energy at which its mass is fitted, which can make the conductivity mass several times too light.", "With so narrow a calculated gap, ε∞ and a light band's mass can be far off, and the polarons' values with them."]}, "run_times": {"this_property": ["r²SCAN+rVV10 finite-difference Γ-point phonons with their ground state (9 atoms, 144 k-points): 56 s on 16 vCPUs (Intel Xeon).", "r²SCAN DFPT permittivity and Born charges with their ground state (9 atoms, 144 k-points, further k-points of its own for the field's response): 34 s on 16 vCPUs (AMD EPYC).", "r²SCAN+rVV10 single point with band energies (9 atoms, 72 k-points, bands at 56 k-points): 15 s on 4 vCPUs (Intel Xeon).", "Together these used 25 vCPU-minutes."]}}